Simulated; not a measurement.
{"formula": "LuH2", "space_group": "Fm-3m", "property": "the elastic constants, and the bulk, shear and Young's moduli, in a hybrid", "method": {"name": "small strains in a hybrid, starting from the crystal as relaxed in B3LYP", "program": "dft", "run_in": "B3LYP", "as_run": ["The DFT code strained the relaxed crystal in B3LYP. Its stresses are corrected for a coarse k-mesh by runs of r²SCAN. r²SCAN has next to no gap there, so that correction is rough. With unscreened exchange a metal's shear constants may be further off."], "in_general": "The crystal is strained slightly along each independent direction, in the hybrid that relaxed it and its own magnetic order. Each cell's atoms are relaxed on a coarse k-mesh, and r²SCAN's change of stress on a fine one corrects for that, except in a magnetic or correlated insulator, or where a strain nearly closes r²SCAN's gap. The moduli are Hill's means at 0 K. The DFT code relaxes the crystal and each strained cell's atoms, and gives the stresses. Our own scripts combine them and fit the constants."}, "caution": "Some of these results are doubtful; see the notes after them.", "structure": {"cell": {"a": 5.057}, "sites": [["Lu", "4a", 0, 0, 0], ["H", "8c", 0.25, 0.25, 0.25]], "relaxed_in": "B3LYP", "starting_structure": "a measured one from the Crystallography Open Database"}, "values": {"bulk_modulus_in_GPa": 91, "shear_modulus_in_GPa": 64, "Young's_modulus_in_GPa": 156}, "notes_on_the_results": {"notes": ["The DFT code strained the relaxed crystal in B3LYP. Its stresses are corrected for a coarse k-mesh by runs of r²SCAN. r²SCAN has next to no gap there, so that correction is rough. With unscreened exchange a metal's shear constants may be further off.", "Elastic constants in GPa (atoms relaxed under strains of about 2%): C₁₁ = 154, C₁₂ = 58.8, C₄₄ = 78.3.", "A polycrystal, by Hill's mean: bulk modulus 90.6 GPa, shear modulus 64.2 GPa, Young's modulus 156 GPa, Poisson's ratio 0.21.", "With 1,000 k-points on the coarse mesh in place of 729, the bulk and shear moduli are 90.8 and 62.9 GPa, and single strains' stiffnesses move by up to 8%.", "Held at the hybrid's lattice and not its own, and with its atoms relaxed, r²SCAN gives a bulk modulus of 83.9 GPa and a shear modulus of 63.3 GPa."], "on_the_method": {"caveats": ["With 1,000 k-points on the coarse mesh in place of 729, the bulk and shear moduli are 90.8 and 62.9 GPa, and single strains' stiffnesses move by up to 8%."]}}, "run_times": {"this_calculation": ["r²SCAN relaxation in a fixed cell for the elastic constants (3 atoms, 21×21×21 k-mesh, 1 step): 10 s on 4 vCPUs (Intel Xeon).", "r²SCAN relaxation in a fixed cell for the elastic constants, 2 runs (3 atoms, 21×21×21 k-mesh, 3 steps): 25 to 27 s each on 16 vCPUs (Intel Xeon).", "B3LYP relaxation in a fixed cell for the elastic constants, 2 runs (3 atoms, 9×9×9 k-mesh): 18 s (1 step) and 49 s (3 steps) on 16 vCPUs (AMD EPYC).", "r²SCAN single point for the elastic constants, 6 runs (3 atoms): from 3 s (9×9×9 k-mesh) to 21 s (21×21×21 k-mesh) on 4 vCPUs, summing to 45 s.", "B3LYP single point for the elastic constants, 2 runs (3 atoms, 10×10×10 k-mesh): 26 to 34 s each on 16 vCPUs.", "Together these used 51 vCPU-minutes."]}}